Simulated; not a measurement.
{"film": "amorphous In–Ga oxide (In:Ga = 1:2)", "defect": "one N in place of an O", "series": "N atoms in place of O in amorphous In–Ga oxide (In:Ga = 1:2), from site to site", "method": "Plane-wave PAW DFT in our DFT code, at the one k-point (¼, ¼, ¼) and at the film's own fixed lattice. r²SCAN found the structures, with the middle of a smooth cutoff at 330 eV in the searches and then at 540 eV. HSE06, DD-PBE0 and HISS are single points at those structures, at 510 eV. DD-PBE0 has 1/ε∞ = 0.284 of exact exchange, by the film's calculated ε∞, and HISS is a double range-separated hybrid. An even number of electrons was relaxed without spin, and then tested for a lower magnetic state in r²SCAN, but not in the hybrids. \"HSE06, relaxed\" is no single point, but has each structure converged again in HSE06. At each charge DFT relaxed starting structures about the site. Where a first round of those gave a form of the wanted sort, with an even number of electrons, a learned potential proposed more. The lowest form of that sort was taken, which needn't be the lowest in the cell. Where hops were searched, it then settled, step by step, into any lower minimum that it reaches with its charge kept, either over less than 0.2 eV or, if that minimum is no hop away, by a way no higher than its lowest hop. The film wasn't annealed about it. At −1 it's the ion N³⁻ at the chosen O's site, or within 2.5 Å of it. At 0 that N has one hole, and at +1 it's bonded to a neighbouring O, wherever the two then lie. A lone N with two holes, or one that is bonded to several O, wasn't searched. A single hole counts as trapped if two atoms have at least 0.45 of its spin in r²SCAN, by Hirshfeld's moments. r²SCAN tends to spread a hole, and to distort the film too little about it. It may find none where a hybrid would, and the hybrids' single points may bind one too weakly. That, or a missed form, would make the correlation energy U too low. A formation energy has the Fermi level at the same method's conduction edge, counts N from ½N₂ and O from ½O₂ at rest, and has Kumagai and Oba's correction for a charge's images. A level (q/q′) is the Fermi level at which those charges' lowest forms tie. Unless they say otherwise, levels are counted from the same method's conduction edge in the perfect cell, with its atoms at rest, so a positive one is in the band. The valence edge is that cell's highest filled level, and a level under it means that the holes would rather be in the band. Two charges' forms may lie at different places, and what is calculated from both then includes the energy of that move. The edges are from a 2×2×2 mesh through Γ. Electrons that spread over more than a quarter of the atoms are the band's, and give no value. Atoms' charges and spins, lengths and harmonic wavenumbers are r²SCAN's, the last with all but the defect's own atoms held. A free energy adds the ideal gases, those atoms' modes and an O₂'s spin states, less the chosen O's three modes for each O of the film that those atoms include or replace, and no other change in the film's vibrations or edges. To see whether the glass itself had relaxed, each of r²SCAN's forms was undone and relaxed, which can miss a gain. A form one hop away wasn't, and may include one. It's the end of a hop that was recorded, and others may end lower. In, Ga and Zn count as bonded to O, F or N within 2.65, 2.35 and 2.5 Å, and to Cl within 0.35 more. Two anions are bonded within 2.1 Å, or 2.3 with Cl. A metal's count of O leaves out an added O₂. Its bond to O is broken or made if it passes that length by 0.15 Å on both sides. Coordinates are in Å from the middle of the defect's anions, or from the O that has most of a lone hole, as are a form's distances to the chosen site and to other forms. The film's change leaves out any atom that is added or taken out, with its bonds.", "film's_making": "The film is modelled by 8 cubic, periodic and stoichiometric cells of 180 atoms, with no surface and no hydrogen of their own. A learned potential cooled each from a melt, at 10 K/ps from 1,900 to 700 K, at no pressure. r²SCAN relaxed the cells to zero pressure, though a cube keeps a shear stress of about 1 GPa, and aged them: it put a vacancy (neutral, and +2) or a proton at each O, or a hydride beside each metal atom, relaxed, undid that and relaxed again, and kept any form that was over 0.04 eV lower with no O–O or metal–metal bond. A wider search can still find lower ones. A sputtered or ALD film isn't made so, and its structure may differ.", "known_errors": "At 30 sites of ten such defects in three compositions, r²SCAN's search was repeated with up to twice the starts and other random shakes. Of their 55 forms, 51 kept their energy within 0.05 eV. The other four differed by 0.3 to 0.5 eV (20 to 35% of r²SCAN's mean gap), two each way, so a search can miss a lower form. In cells four times as large, relaxed again in r²SCAN at the lower cutoff and with no new search, 55 formation energies moved by 0.13 eV, and 39 levels by 0.12 (root mean squares; both about 9% of that gap). Those of charged added O, of two holes and of two trapped electrons moved by up to 0.5. At the same structures, 16 r²SCAN levels differed in VASP by 0.04 eV, and 47 formation energies by 0.08 (root mean squares; 3 and 6% of that gap). From each method's conduction edge, 27 two-electron levels of added O, and of N, F or Cl in an O's place, lay on average 0.60 eV higher in r²SCAN than in the RPA with G₀W₀'s edge, and 0.42 higher in HSE06 (20 and 14% of G₀W₀'s gap). DD-PBE0's and HISS's differed from the RPA's by 2 and 4% of it (root mean squares).", "lab_check": "No energy or level of this defect in an amorphous film was compared with a measurement, so those and their trends with composition are unchecked. In crystals, the enthalpies of making Zn₃N₂, GaN and InN from their metals' oxides and N₂, with O₂ given off, were compared with measured ones, at 298 K and with r²SCAN's harmonic modes. HSE06's were 8% too low (0.39 eV for each N; a root mean square), which misses our bar of 0.2 eV, DD-PBE0's 8%, r²SCAN's 6% and HISS's 3%. HSE06's changes between metals were off by 22% of the measured changes, within our bar of 50%. In crystalline ZnO, the (0/−1) level's depth under the conduction edge was compared with a measured optical threshold. HSE06's was 45% too shallow (0.95 eV), which misses our bar of 0.3 eV, r²SCAN's 72%, DD-PBE0's 30% and HISS's 27%, though a threshold can overstate a level's depth. There HSE06 puts most of the neutral form's hole on N, as is observed. The level's change between oxides is unchecked. HSE06's gap of amorphous InGaZnO₄ is 21% under measured ones, and DD-PBE0's and HISS's are 8 to 9% over.", "cell": {"atoms": "In24 Ga48 O108", "side_Å": 13.1, "film's_density_g/cm³": 5.82}, "site": "cell 4, site 120 (Ga3), an O that was chosen at random, apart from its cell's others", "that_O_in_the_perfect_film": {"its_metals_(and_how_many_O_each_has)": "Ga at 1.87 Å (4 O), Ga at 1.88 Å (4 O), Ga at 2.04 Å (6 O)", "Bader_charge_e": -1.31, "electron's_potential_energy_over_the_mean_at_O_eV": -0.26, "atoms_within_3.5_Å_of_it_xyz": "O 0.00 0.00 0.00; Ga -0.05 1.19 1.44; Ga -0.15 0.54 -1.80; Ga 0.90 -1.79 0.37; O 2.50 -0.90 -0.32; O 1.19 -0.84 2.48; Ga 2.66 0.86 -0.77; O 0.26 -2.62 -1.28; O 1.51 1.14 -2.29; O 2.00 2.20 0.24; O -1.73 0.82 2.29; O -1.14 -0.77 -2.65; O -1.10 2.70 0.71; O -0.54 -2.63 1.46; O -1.35 1.89 -2.10; Ga -1.54 -2.30 -1.62; O -3.42 0.41 -0.14; Ga -2.81 1.82 0.94"}, "cell's_gap_eV": {"r²SCAN": 1.86, "HSE06": 2.96, "DD-PBE0": 4.0, "HISS": 3.95, "HSE06, relaxed": 3.01}, "calculated_static_permittivity_in_the_correction": 12.8, "charges": [{"charge": "+1", "starting_structures": "33", "it_is": "N bonded to an O", "bonds": ["O–N at 1.531 Å"], "its_anions": [{"atom": "O", "its_metals_(and_how_many_O_each_has)": "Ga at 1.88 Å (4 O), Ga at 2.14 Å (5 O)", "Bader_charge_e": -0.91}, {"atom": "N", "its_metals_(and_how_many_O_each_has)": "Ga at 1.95 Å (3 O), Ga at 1.97 Å (3 O), Ga at 2.00 Å (5 O)", "Bader_charge_e": -0.95}], "from_the_chosen_site_Å": 1.18, "film's_change": {"furthest_move": "O by 0.83 Å", "move_over_0.5_Å": "2 O", "bonds_broken": "3 Ga–O", "bonds_made": "1 In–O"}, "atoms_within_3.5_Å_xyz": "O 0.75 -0.13 -0.05; N -0.75 0.13 0.05; Ga -0.46 -1.78 0.59; Ga 1.54 1.40 -0.81; Ga -1.20 0.69 -1.79; Ga -1.13 1.41 1.47; O -0.08 -0.83 2.65; O 0.84 2.64 0.27; O 0.39 1.48 -2.33; O -0.97 -2.56 -1.11; O 1.21 -2.66 0.80; Ga 2.81 -1.65 1.00; O -2.20 -0.66 -2.58; O -0.09 2.06 2.82", "its_own_atoms'_wavenumbers_cm⁻¹": [812, 636, 569, 531, 289, 231], "formation_energy_eV": {"r²SCAN": 5.14, "HSE06": 5.18, "DD-PBE0": 5.63, "HISS": 5.66, "HSE06, relaxed": 5.19}, "of_which_the_images'_correction_in_r²SCAN_eV": 0.1, "to_add_for_a_free_energy_eV": {"against": "1 bar of N₂ and 0.2 bar of O₂", "100 °C": -0.06}}, {"charge": "0", "starting_structures": "8, of which 1 shared their charge with a band, or had no bond to hold it", "its_anions": [{"atom": "N", "its_metals_(and_how_many_O_each_has)": "Ga at 1.92 Å (3 O), Ga at 1.94 Å (3 O), Ga at 2.01 Å (4 O)", "Bader_charge_e": -1.16, "spin": 0.77}], "atoms_with_at_least_0.1_of_the_hole's_spin": [{"atom": "N", "its_metals_(and_how_many_O_each_has)": "Ga at 1.92 Å (3 O), Ga at 1.94 Å (3 O), Ga at 2.01 Å (4 O)", "Bader_charge_e": -1.16, "spin": 0.77, "is_the_defect's_own_atom": true}], "from_the_chosen_site_Å": 0.06, "film's_change": {"furthest_move": "O by 0.11 Å"}, "atoms_within_3.5_Å_xyz": "N 0.00 0.00 0.00; Ga -0.10 1.24 1.46; Ga -0.19 0.58 -1.84; Ga 0.81 -1.82 0.32; O 2.42 -0.83 -0.33; Ga 2.63 0.93 -0.81; O 1.14 -0.78 2.57; O 0.19 -2.66 -1.33; O 1.97 2.25 0.21; O 1.47 1.20 -2.33; O -1.17 -0.75 -2.69; O -1.79 0.88 2.29; O -0.58 -2.62 1.47; O -1.16 2.76 0.71; O -1.40 1.93 -2.13; Ga -1.59 -2.28 -1.67; O -3.44 0.45 -0.16", "formation_energy_eV": {"r²SCAN": 4.3, "HSE06": 4.37, "DD-PBE0": 4.37, "HISS": 4.41, "HSE06, relaxed": 4.36}}, {"charge": "−1", "starting_structures": "25", "it_is": "a nitride ion", "its_anions": [{"atom": "N", "its_metals_(and_how_many_O_each_has)": "Ga at 1.87 Å (3 O), Ga at 1.89 Å (3 O), Ga at 1.95 Å (4 O), Ga at 2.29 Å (4 O)", "Bader_charge_e": -1.62}], "from_the_chosen_site_Å": 0.32, "film's_change": {"furthest_move": "O by 0.56 Å", "move_over_0.5_Å": "1 O", "bonds_made": "1 In–O and 1 Ga–O"}, "atoms_within_3.5_Å_xyz": "N 0.00 0.00 0.00; Ga -0.24 0.82 1.66; Ga -0.62 0.56 -1.70; Ga 0.56 -1.86 0.19; Ga 2.00 0.75 -0.80; O 2.34 -1.04 -0.55; O 0.97 1.28 -2.33; O 0.77 -0.68 2.71; O 1.92 2.25 0.22; O -0.10 -2.72 -1.38; O -0.84 -2.63 1.46; O -1.55 -0.76 -2.63; O -1.50 2.70 0.69; O -2.02 0.75 2.35; O -1.79 1.90 -2.12; Ga -1.90 -2.32 -1.67", "its_own_atoms'_wavenumbers_cm⁻¹": [756, 644, 343], "highest_filled_Kohn–Sham_level,_where_it's_over_the_valence_edge_and_lies_at_the_defect,_from_the_conduction_edge_eV": {"r²SCAN": -1.13, "HSE06": -2.03, "DD-PBE0": -3.03, "HISS": -2.87, "HSE06, relaxed": -2.1}, "formation_energy_eV": {"r²SCAN": 3.76, "HSE06": 3.51, "DD-PBE0": 3.09, "HISS": 3.27, "HSE06, relaxed": 3.48}, "of_which_the_images'_correction_in_r²SCAN_eV": 0.11, "to_add_for_a_free_energy_eV": {"against": "1 bar of N₂ and 0.2 bar of O₂", "100 °C": -0.05}}], "between_the_charges'_forms_in_r²SCAN_Å": {"+1 and 0": 1.1, "+1 and −1": 0.9, "0 and −1": 0.3}, "levels_from_the_conduction_edge_eV": {"(+1/−1)": {"r²SCAN": -0.69, "HSE06": -0.84, "DD-PBE0": -1.27, "HISS": -1.19, "HSE06, relaxed": -0.86}, "(+1/0)": {"r²SCAN": -0.84, "HSE06": -0.82, "DD-PBE0": -1.26, "HISS": -1.24, "HSE06, relaxed": -0.82}, "(0/−1)": {"r²SCAN": -0.54, "HSE06": -0.86, "DD-PBE0": -1.28, "HISS": -1.14, "HSE06, relaxed": -0.89}}, "those_levels_over_the_valence_edge_eV": {"(+1/−1)": {"r²SCAN": 1.17, "HSE06": 2.12, "DD-PBE0": 2.73, "HISS": 2.76, "HSE06, relaxed": 2.15}, "(+1/0)": {"r²SCAN": 1.03, "HSE06": 2.14, "DD-PBE0": 2.74, "HISS": 2.71, "HSE06, relaxed": 2.18}, "(0/−1)": {"r²SCAN": 1.32, "HSE06": 2.1, "DD-PBE0": 2.72, "HISS": 2.81, "HSE06, relaxed": 2.12}}, "correlation_energy_U,_the_second_electron's_level_less_the_first's_eV": {"r²SCAN": 0.29, "HSE06": -0.04, "DD-PBE0": -0.01, "HISS": 0.1, "HSE06, relaxed": -0.06}, "stablest_of_these_charges_at_the_conduction_edge,_before_any_hop": {"r²SCAN": "−1", "HSE06": "−1", "DD-PBE0": "−1", "HISS": "−1", "HSE06, relaxed": "−1"}, "those_methods_agree_on_it": true, "formation_energy_of_this_site's_bare_vacancy,_before_any_settling_elsewhere,_by_charge_eV": {"+2": {"r²SCAN": 3.9, "HSE06": 4.02, "DD-PBE0": 4.92, "HISS": 4.99, "HSE06, relaxed": 4.06}, "0": {"r²SCAN": 4.52, "HSE06": 4.3, "DD-PBE0": 4.36, "HISS": 4.68, "HSE06, relaxed": 4.3}}, "energy_of_filling_it_from_½N₂,_with_electrons_at_the_conduction_edge_eV": {"from charge 0 to −1": {"r²SCAN": -0.76, "HSE06": -0.79, "DD-PBE0": -1.27, "HISS": -1.41, "HSE06, relaxed": -0.82}, "from charge +2 to −1": {"r²SCAN": -0.14, "HSE06": -0.51, "DD-PBE0": -1.83, "HISS": -1.72, "HSE06, relaxed": -0.59}}, "note_on_the_runs": "A run of rough relaxations has up to four, with the time of all and the steps of the longest.", "run_times": ["rough r²SCAN relaxations of a search, in our DFT code, 27 runs (180 atoms): 92 to 1,418 s each on 4 vCPUs (AMD EPYC, Intel Xeon).", "relaxations with a learned potential, and not DFT, 2 runs (180 atoms): 4 to 9 s each on one shared H100.", "r²SCAN relaxation and single point, in our DFT code, 3 runs (180 atoms): 266 to 373 s each on 8 vCPUs (AMD EPYC).", "single points in HSE06, DD-PBE0, HISS, with the search for lower states, in our DFT code, 3 runs (180 atoms): 44 to 93 s each on one H100.", "HSE06 relaxation and single point, in our DFT code, 3 runs (180 atoms): 24 to 42 s each on one H100.", "r²SCAN force constants by finite differences, in our DFT code, 3 runs (180 atoms): 234 to 354 s each on 8 vCPUs (AMD EPYC).", "the molecule N₂ in each method, with its modes, in our DFT code (2 atoms): 132 s on 8 vCPUs (AMD EPYC).", "the molecule O₂ in each method, in our DFT code (2 atoms): 44 s on one H200.", "rough r²SCAN relaxations of a search, in our DFT code (180 atoms): 8 s on one H200.", "r²SCAN relaxation and single point, in our DFT code (180 atoms): 12 s on one H200.", "single points in HSE06, DD-PBE0, HISS, with the search for lower states, in our DFT code (180 atoms): 38 s on one H200.", "HSE06 relaxation and single point, in our DFT code (180 atoms): 19 s on one H200.", "single points in r²SCAN, HSE06, DD-PBE0, HISS, with the search for lower states, in our DFT code (180 atoms): 125 s on one H200.", "single points in HSE06, with the search for lower states, in our DFT code (180 atoms): 38 s on one H200."]}